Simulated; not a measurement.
{"formula": "Th5GeS4", "space_group": "Immm", "property": "relaxed structure and formation energy", "method": {"name": "r²SCAN", "program": "our DFT code", "known_error": "On compounds other than oxides and halides in our tests, it missed measured formation enthalpies by 0.06 eV per atom and volumes by 1.6% on average. Its competing phases and elements may have used any of our builds. Put on one zero, their energies agreed within 0.13 meV per atom in nine of ten, but about one magnetic run in fifty ended in another state."}, "notes": ["A learned potential took the relaxation's first steps, and DFT finished it. No distortion of lower symmetry was looked for, except any that an order of spins or orbitals brings, so the crystal may be unstable against one.", "The values with spin–orbit coupling rest on a further run, with no atom moved. All the others leave it out. In our tests on ThN and ThTe, the coupling raised the formation energy by 0.01 eV per atom in our DFT code, but by 0.06 and 0.03 in VASP.", "The hull is built from a list of measured and predicted phases of these elements, in the same method. Most of those were relaxed by a learned potential and then loosely by DFT, which in a few left the potential's cell as it was.", "In our tests the cohesive energies of Th to Cm missed by up to 1 eV per atom.", "The states at the Fermi level are averaged over about 0.1 eV.", "A label such as Th1 counts that element's sites, in the structure's order.", "The formation energy is relative to fcc Th, diamond Ge and orthorhombic S₈.", "Our list of phases has no other structure of this formula, so none was compared.", "Thorium has no stable isotope, so this crystal is radioactive."], "values": {"formation_energy_eV_per_atom": -1.825, "energy_above_hull_meV_per_atom": 6, "cohesive_energy_eV_per_atom": 6.36, "band_gap_eV": 0.0, "states_at_fermi_level_per_eV_per_atom": 0.58, "unenhanced_sommerfeld_coefficient_mJ_per_K2_per_mol_of_atoms": 1.38, "density_g_per_cm3": 9.25, "volume_Å3_per_atom": 24.44, "magnetic_order": "none", "formation_energy_with_spin_orbit_eV_per_atom": -1.813, "band_gap_with_spin_orbit_eV": 0.0, "states_at_fermi_level_with_spin_orbit_per_eV_per_atom": 0.58, "dimensions_of_bonding": 3, "is_polar": false, "nearest_neighbours_Å": {"Th–S": 2.86, "Th–Ge": 2.9}, "neighbours": {"Th1": "2 Ge at 2.90 Å and 4 S at 2.90 Å", "Th2": "6 S (2 at 2.86, 2 at 2.90 and 2 at 2.91 Å) and 12 Th at 3.99 to 4.13 Å [ThS₆ octahedron]", "Th3": "4 S (2 at 2.89 and 2 at 2.90 Å), 2 Ge at 2.95 Å and 12 Th at 3.99 to 4.22 Å", "Ge": "6 Th (2 at 2.90 and 4 at 2.95 Å) [octahedron]", "S1": "6 Th (4 at 2.90 and 2 at 2.91 Å)", "S2": "6 Th (2 at 2.86, 2 at 2.89 and 2 at 2.90 Å)"}, "lowest_mixture_of_other_formulas": [{"formula": "Th6GeS5", "space_group": "C2/m", "share_of_atoms": 0.8, "formation_energy_eV_per_atom": -1.866, "structure_is_from": "Alexandria"}, {"formula": "Th3GeS2", "space_group": "C2/m", "share_of_atoms": 0.2, "formation_energy_eV_per_atom": -1.688, "structure_is_by_analogy": true}], "energy_above_that_mixture_meV_per_atom": 6}, "structure": {"cell": {"a": 4.134, "b": 5.806, "c": 20.365}, "sites": [["Th", "2a", 0, 0, 0], ["Th", "4i", 0, 0, 0.2005], ["Th", "4i", 0, 0, 0.3963], ["Ge", "2d", 0.5, 0, 0.5], ["S", "4j", 0.5, 0, 0.1002], ["S", "4j", 0.5, 0, 0.2973]], "relaxed_in": "r²SCAN", "before_relaxation": {"source": "a calculated one from the Alexandria database", "space_group": "Immm", "cell": {"a": 4.151, "b": 5.793, "c": 20.26}, "sites": [["Th", "2a", 0, 0, 0], ["Th", "4i", 0, 0, 0.1997], ["Th", "4i", 0, 0, 0.3957], ["Ge", "2d", 0.5, 0, 0.5], ["S", "4j", 0.5, 0, 0.1001], ["S", "4j", 0.5, 0, 0.2968]]}}, "notes_on_the_results": {"notes": ["Through its 4 S, Th1 shares edges with 4 Th, and corners with 12 Th (Th–S–Th 91 to 180°). Through its 6 S, Th2 shares edges with 12 Th, and corners with 6 Th (Th–S–Th 178 to 180°). Through its 4 S, Th3 shares edges with 5 Th, and corners with 10 Th (Th–S–Th 91 to 179°). That count leaves out Ge.", "The relaxed crystal is itself among the listed phases, one from Alexandria.", "No lower state came from starting with parallel or opposed spins."]}, "run_times": {"relaxation_and_ground_state": ["The learned potential PET-MAD, first guess at the structure, which DFT may not use (10 atoms): 12 s on 4 vCPUs (AMD EPYC).", "Our DFT code, r²SCAN single point, 11 runs (10 atoms): from 11 s (200 k-points, light settings) to 40 s (200 k-points, spin-polarised, light settings) on 4 vCPUs, summing to 4.3 min.", "Our DFT code, r²SCAN single point (20 atoms, 100 k-points, spin-polarised, light settings): 3 s on one H100 GPU.", "Our DFT code, r²SCAN relaxation (10 atoms, 160 k-points, 5 steps): 55 s on 4 vCPUs (Intel Xeon).", "Our DFT code, r²SCAN single point with band energies (10 atoms, 240 k-points, bands at 185 k-points): 33 s on 4 vCPUs (Intel Xeon 6975P-C).", "Our DFT code, r²SCAN single point with density of states (10 atoms, 100 k-points, 800-point k-mesh for the density of states): 30 s on 4 vCPUs (Intel Xeon 6975P-C).", "Our DFT code, r²SCAN+SOC single point with density of states (10 atoms, 100 k-points, 800-point k-mesh for the density of states): 5 s on one H100 GPU.", "Together these used 26 vCPU-minutes and 8 s of an H100."]}}